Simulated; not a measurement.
{"formula": "La2Zn2Sn", "space_group": "Cmmm", "property": "magnetic ground state among collinear orders", "method": {"name": "r²SCAN", "program": "dft", "known_error": "On metals with no moment on V to Ni or in an f shell in our tests, it told rightly whether a magnet has a net moment or is an antiferromagnet in 4 of 7, gave moments to 7 of 18 that have no magnetic order, and made weak magnets' moments several times too large. Its competing phases and elements may have used any of our builds. Put on one zero, their energies agreed within 0.13 meV per atom in nine of ten, but about one magnetic run in fifty ended in another state."}, "notes": ["The values leave out spin–orbit coupling."], "structure": {"cell": {"a": 4.433, "b": 13.51, "c": 4.286}, "sites": [["La", "4i", 0, 0.1168, 0], ["Zn", "4j", 0, 0.2944, 0.5], ["Sn", "2c", 0.5, 0, 0.5]], "relaxed_in": "r²SCAN", "starting_structure": "a calculated one from the Alexandria database"}, "values": {"magnetic_order": "none", "kind_of_order_is_decided_in_this_method": true, "net_moment_μB_per_formula_unit": 0.0}, "ground_state": {"method": "r²SCAN", "program": "dft", "energy_above_hull_meV_per_atom": 46}, "notes_on_the_results": {"notes": ["No lower state came from starting with parallel or opposed spins. The first, coarse run had moments, which died in the relaxation."]}}